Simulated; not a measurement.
{"formula": "NaSrRu2O8", "space_group": "I-4", "property": "magnetic ordering temperature, exchange couplings and magnons", "method": {"name": "r²SCAN linear response, with a classical Monte Carlo", "program": "The DFT code and UppASD 6.0.2"}, "notes": ["These values belong to the calculated collinear order, which may well not be the real one, and another order would have others.", "The spins are turned slightly, with all the electrons free to relax, and the energy is mapped on E = −Σ J e·e over pairs of unit vectors, so a positive J favours parallel spins.", "The model leaves out anisotropy, which can hold a collinear order against a small gain.", "The Curie–Weiss temperature is much rougher than an ordering temperature, and can have the wrong sign where couplings compete.", "A coupling's neighbours are the number of such pairs that an atom of its first site has, on average.", "An element's sites are numbered as they come in the structure.", "The remaining notes are on the crystal's structure and ground state.", "Without a U, r²SCAN can turn an insulating oxide or halide with moments into a metal.", "r²SCAN can give a metal moments that are too large, or that the real one lacks, and can choose the wrong order."], "caution": "Some of these results are doubtful; see the notes after them.", "structure": {"cell": {"a": 5.329, "c": 11.951}, "sites": [["Na", "2a", 0, 0, 0], ["Sr", "2c", 0, 0.5, 0.25], ["Ru", "2b", 0, 0, 0.5], ["Ru", "2d", 0, 0.5, 0.75], ["O", "8g", 0.1331, 0.2579, 0.8294], ["O", "8g", 0.1383, 0.7618, 0.4207]], "relaxed_in": "r²SCAN", "starting_structure": "a calculated one from the Alexandria database"}, "values": {"curie_temperature_K": null, "mean_field_temperature_K": null, "curie_weiss_temperature_K": -2.9, "model_keeps_the_order": false, "magnon_bandwidth_meV": null, "mean_spins_with_what_they_induce_μB": {"Ru1": 1.46, "Ru2": 1.54}, "chief_couplings": [{"pair": "Ru1–Ru2", "distance_Å": 4.0, "neighbours": 4, "J_meV": -0.95}, {"pair": "Ru1–Ru2", "distance_Å": 6.67, "neighbours": 4, "J_meV": -0.28}, {"pair": "Ru1–Ru2", "distance_Å": 6.67, "neighbours": 4, "J_meV": 0.05}, {"pair": "Ru1–Ru1", "distance_Å": 5.33, "neighbours": 4, "J_meV": 0.27}, {"pair": "Ru1–Ru1", "distance_Å": 7.06, "neighbours": 8, "J_meV": 0.34}, {"pair": "Ru2–Ru2", "distance_Å": 5.33, "neighbours": 4, "J_meV": 1.22}, {"pair": "Ru2–Ru2", "distance_Å": 7.06, "neighbours": 8, "J_meV": 0.21}, {"pair": "Ru2–Ru2", "distance_Å": 7.54, "neighbours": 4, "J_meV": -0.38}]}, "ground_state": {"method": "r²SCAN", "program": "dft", "energy_above_hull_meV_per_atom": 25, "magnetic_order": "ferromagnetic", "kind_of_order_is_decided_in_this_method": false}, "notes_on_the_results": {"notes": ["An oxide or a halide without a gap is often a false metal, whose couplings can be far from the real crystal's.", "In this calculation it is a metal. The moments on O1 (0.17 μB) and O2 (0.16 μB) count as induced, and not as spins. Induced moments are by Hirshfeld's partitioning.", "All of one atom's couplings add up to: Ru1 −1.55, Ru2 −0.04 meV. The model fades them out between 12 and 24 Å, and each sum is of the faded ones, though the chief couplings are given whole. Couplings that aren't listed change these sums markedly.", "Cooled in UppASD, the model ends in another collinear order, 5.1 meV per spin below this order. In that state the Ru1–Ru2 pairs at 4.00 Å that are parallel in this order have a mean cosine of −1.00, and the Ru1–Ru2 pairs at 6.67 Å that are parallel in this order have a mean cosine of −1.00.", "In a classical Monte Carlo (UppASD) the cooled state orders at 29 K, against 37 K in mean field. Since that state isn't the collinear order that was calculated, neither of its temperatures is given as a value. Couplings from small turns may not hold so far from the calculated order, so they suggest only that turning some spins would lower it.", "The response is on a k-mesh of 600 points, with a smearing of 0.1 eV.", "A metal's distant couplings converge slowly. In our test on 142 metals of up to 16 atoms, by the force theorem, a k-mesh 1.5 times as fine, with the couplings faded out by 36 Å, changed the mean-field temperature by a median 1%. It changed those stiffnesses and magnon speeds that we would give as values by a median 3%, and one in ten by over 14%, and it reversed the order's stability against small turns in 9 of the metals.", "The remaining notes are on the crystal's structure and ground state.", "The magnetic order is undecided, since the lowest states are too close to rank with confidence.", "The Ru ions lie on a symmetry axis and, by a rough count from the net moment, may have their d level partly filled. Uniform strains that split it led to no clearly lower state, but no run started from a Jahn–Teller distortion that alternates from ion to ion. So r²SCAN could have missed a gap that needs such a distortion, or an order of the orbitals or charges.", "The ground state leaves out spin–orbit coupling, which is strong on Ru, and can change or remove the moments, and with them the order and any gap."]}, "run_times": {"this_property": ["r²SCAN single point (12 atoms, 75 k-points, spin-polarised, light settings): 12 s on 4 vCPUs (Intel Xeon).", "r²SCAN single point with exchange couplings (12 atoms, 600 k-points, spin-polarised): 19 min on 8 vCPUs (Intel Xeon).", "UppASD, classical Heisenberg Monte Carlo temperature scan with the model's ground state (2 spins and 688 couplings per cell, supercells of some thousands of spins): 2.8 min on 2 vCPUs (AMD EPYC).", "Together these used 2.7 vCPU-hours."]}}